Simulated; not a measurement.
{"formula": "Cs4NaMn3Br12", "space_group": "Im-3m", "property": "band gap", "method": {"name": "HSE06, without phonons or spin–orbit coupling", "program": "dft", "known_error": "In our tests HSE06 and r²SCAN disagreed on which magnets are half-metals, as on Co₂MnSi and Co₂FeSi, and we have no test of one spin's gap against measurement."}, "notes": ["HSE06 exaggerates a metal's splitting of the spins, and can make a half-metal of one that really has no such gap, or no moments.", "The calculation keeps the crystal's symmetry, so it could miss a gap that needs orbitals or charges to order, or atoms to pair.", "The remaining notes are on the crystal's structure and ground state.", "r²SCAN+U+rVV10 can choose the wrong magnetic order, or give one to a crystal that really has none."], "caution": "The crystal's structure or ground state is in some doubt; see the notes after the results.", "values": {"band_gap_eV": 0.0, "gap_of_one_spin_eV": 4.63, "sizes_of_the_largest_moments_within_atomic_spheres_μB": {"Mn": 4.39}}, "structure": {"cell": {"a": 10.789}, "sites": [["Cs", "8c", 0.25, 0.25, 0.25], ["Na", "2a", 0, 0, 0], ["Mn", "6b", 0, 0.5, 0.5], ["Br", "12d", 0.25, 0, 0.5], ["Br", "12e", 0.2639, 0, 0]], "relaxed_in": "r²SCAN+U+rVV10 (U = 1.7 eV on Mn)", "starting_structure": "a calculated one from the Alexandria database"}, "ground_state": {"method": "r²SCAN+U+rVV10", "program": "dft", "energy_above_hull_meV_per_atom": 18, "band_gap_eV": 0.0, "magnetic_order": "ferromagnetic"}, "notes_on_the_results": {"notes": ["It is a half-metal in HSE06: the minority spin has a gap of 4.63 eV, with the Fermi level about 0.7 eV above the gap's lower edge.", "In r²SCAN+U+rVV10 it is a half-metal too.", "The remaining notes are on the crystal's structure and ground state.", "The ground state's Fermi level lies about 0.2 eV below a gap of about 3.0 eV, with 1 hole between them for every 20 atoms. A functional without exact exchange, or a high symmetry, can spread out a carrier that the real crystal traps.", "The crystal comes out as a metal with its U, which suits insulators: a U favours moments, and an order of charges or orbitals that would open a gap can be missed."]}, "run_times": {"this_property": ["HSE06 single point with band energies (20 atoms, 3×3×3 k-mesh, bands at 5 k-points, spin-polarised): 2.1 min on 16 vCPUs (Intel Xeon).", "HSE06 single point with band energies (20 atoms, 3×3×3 k-mesh, bands at 5 k-points, spin-polarised): 83 s on 32 vCPUs (Intel Xeon).", "PBEsol+U single point, 2 runs (20 atoms, 2×2×2 k-mesh, spin-polarised): 13 to 15 s each on 4 vCPUs (Intel Xeon).", "PBEsol+U search for the lowest filling of the orbitals (20 atoms, 2×2×2 k-mesh, spin-polarised, light settings): 16 s on 4 vCPUs (Intel Xeon).", "Together these used 80 vCPU-minutes."]}}